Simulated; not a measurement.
{"formula": "C7H3AgN2O2S", "space_group": "P2_1/c", "property": "Bader charges", "method": {"name": "r²SCAN+rVV10, with Bader's analysis of the density", "program": "our DFT code", "known_error": "In our tests on over 100 crystals, our DFT code's and VASP's mean charges of an element differed by 0.01 e in the median, and by about 0.3 e at most, in perchlorates, where our DFT code's match a calculation with all the electrons."}, "notes": ["Sites are numbered by element in the order of the structure's list, and are given only where an element's atoms differ by 0.05 e or more.", "A Bader charge is not an oxidation state: in a salt it's usually smaller, and in an alloy it also counts how the atoms share the space.", "Our own script averages the atoms' charges, and gives any maximum of the density on a bond between two like atoms of a non-metal or metalloid to those atoms.", "The remaining notes are on the crystal's structure and ground state.", "r²SCAN+rVV10 puts Cu's and Ag's filled d levels too high, so such a compound's gap is typically 0.6 to 1.1 eV too narrow, and can close."], "structure": {"cell": {"a": 5.607, "b": 14.731, "c": 8.632, "beta": 96.2}, "sites": [["Ag", "4e", 0.2255, 0.0451, 0.0537], ["C", "4e", 0.1556, 0.5988, 0.2718], ["C", "4e", 0.3126, 0.2173, 0.4971], ["C", "4e", 0.3211, 0.125, 0.4732], ["C", "4e", 0.3386, 0.6398, 0.1799], ["C", "4e", 0.3476, 0.7338, 0.1574], ["C", "4e", 0.4779, 0.2282, 0.929], ["C", "4e", 0.5086, 0.5874, 0.1162], ["O", "4e", 0.0258, 0.6539, 0.3374], ["O", "4e", 0.1422, 0.5137, 0.2797], ["N", "4e", 0.3428, 0.6009, 0.6341], ["N", "4e", 0.4899, 0.1357, 0.9375], ["H", "4e", 0.1833, 0.2487, 0.5649], ["H", "4e", 0.196, 0.0808, 0.5242], ["H", "4e", 0.5046, 0.5149, 0.1368], ["S", "4e", 0.1793, 0.6801, 0.7201]], "relaxed_in": "r²SCAN+rVV10", "starting_structure": "a measured one from the Crystallography Open Database"}, "values": {"mean_charges_e": {"Ag": 0.68, "C": 0.27, "O": -1.24, "N": -0.57, "H": 0.11, "S": 0.72}, "charges_of_unlike_sites_e": {"C1": 1.73, "C2": -0.02, "C3": -0.01, "C4": 0.03, "C5": -0.25, "C6": 0.45, "C7": -0.04, "N1": -0.54, "N2": -0.61, "H1": 0.14, "H2": 0.09, "H3": 0.1}, "mean_basin_volumes_Å3": {"Ag": 18.6, "C": 9.2, "O": 15.3, "N": 11.4, "H": 5.7, "S": 22.3}}, "ground_state": {"method": "r²SCAN+rVV10", "program": "our DFT code", "energy_above_hull_meV_per_atom": 300, "magnetic_order": "none"}, "run_times": {"this_property": ["Our DFT code, r²SCAN+rVV10 single point with Bader charges (64 atoms, 56 k-points): 52 s on 16 vCPUs (AMD EPYC)."]}}